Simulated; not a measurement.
{"formula": "Na4PtO4", "space_group": "C2/m", "property": "band gap", "method": {"name": "HSE06, without phonons or spin–orbit coupling", "program": "dft", "known_error": "In our one test on a magnet of a 4d or 5d metal HSE06's gap was about 2 eV wider than the measured one, and in 44 magnetic insulators of 3d metals it missed by 0.7 eV on average."}, "notes": ["Whether the gap is direct is judged in the zone of the magnetic cell, which is twice as large as the crystal's primitive cell and folds its bands.", "HSE06 with spin–orbit coupling isn't set up here for magnets.", "Spin–orbit coupling, which is left out, may change this gap.", "The remaining notes are on the crystal's structure and ground state.", "The ground state's two gaps alone don't show whether spin–orbit coupling has inverted the bands.", "The magnetic orders were compared without spin–orbit coupling, which is strong on Pt, and can change which is lowest.", "r²SCAN can choose the wrong magnetic order, or give one to a crystal that really has none."], "caution": "Some of these results are doubtful; see the notes after them.", "values": {"band_gap_eV": 1.43, "gap_type": "indirect", "least_direct_gap_eV": 1.54, "band_gap_with_spin_orbit_eV": null, "sizes_of_the_largest_moments_within_atomic_spheres_μB": {"Pt": 0.72, "O": 0.35}}, "structure": {"cell": {"a": 10.154, "b": 4.644, "c": 7.077, "beta": 133.97}, "sites": [["Na", "4i", 0.189, 0, 0.5994], ["Na", "4i", 0.3963, 0, 0.1954], ["Pt", "2a", 0, 0, 0], ["O", "4i", 0.0851, 0, 0.8184], ["O", "4i", 0.2457, 0, 0.3297]], "relaxed_in": "r²SCAN", "starting_structure": "a calculated one from the Open Quantum Materials Database"}, "ground_state": {"method": "r²SCAN", "program": "dft", "energy_above_hull_meV_per_atom": 27, "band_gap_eV": 0.24, "band_gap_with_spin_orbit_eV": 0.33, "magnetic_order": "antiferromagnetic"}, "notes_on_the_results": {"notes": ["HSE06 can hold up moments and open a false gap in a compound of a 4d or 5d metal that is really a metal, as many ruthenates and molybdates are."]}, "run_times": {"this_property": ["HSE06 single point with band energies, 2 runs (18 atoms, 40 k-points, spin-polarised): 77 s (bands at 5 k-points) and 90 s (bands at 7 k-points) on 16 vCPUs (Intel Xeon).", "PBEsol+U single point (18 atoms, 16 k-points, spin-polarised): 15 s on 4 vCPUs (Intel Xeon).", "PBEsol+U single point, 3 runs (18 atoms, 16 k-points, spin-polarised): 10 to 13 s each on 16 vCPUs (Intel Xeon), summing to 33 s.", "PBEsol+U search for the lowest filling of the orbitals (18 atoms, 16 k-points, spin-polarised, light settings): 79 s on 4 vCPUs (Intel Xeon).", "HSE06 single point with band energies (18 atoms, 40 k-points, bands at 5 k-points, spin-polarised): 19 min on 16 vCPUs (Intel Xeon).", "Together these used 5.9 vCPU-hours."]}}